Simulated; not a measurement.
{"formula": "Nd4B4O11F2", "space_group": "C2/c", "property": "electronic permittivity and Born charges", "method": {"name": "HSE06 perturbation theory, with the ions held, on the structure from r²SCAN", "program": "our DFT code", "known_error": "In our tests of HSE06 on 19 crystals without moments, the electronic permittivity was typically 2% from the measured one, and at worst 35% too low, but no tested crystal had 4f in the core."}, "notes": ["The indices and the reflectance, at normal incidence, hold well below the gap and above the vibrations, and the polarisability is by Clausius and Mossotti's relation. A single permittivity is a mean over directions, and the single index and the reflectance follow from the mean electronic permittivity. The principal indices are listed lowest first, and the birefringence is their spread.", "Tensors have x along a and y in the plane of a and b, and a Born tensor is that of the atom at its site's listed position, with a row for each direction of the field. An element's sites are numbered in the structure's order.", "The structure's stability wasn't tested in HSE06.", "The remaining notes are on the crystal's structure and ground state.", "Nd is calculated as trivalent, with its 4f electrons held in the core, so their moment and levels are left out. Its PAW file is pslibrary's, regenerated with an added f projector that was set by agreement with VASP.", "The gap in r²SCAN is usually too narrow, but the 4f levels that are left out, above all Pr's and Tb's, can really lie inside a wide gap, and make the real one narrower still."], "structure": {"cell": {"a": 13.885, "b": 4.706, "c": 13.971, "beta": 91.07}, "sites": [["Nd", "8f", 0.0583, 0.0262, 0.3707], ["Nd", "8f", 0.2211, 0.0228, 0.1283], ["B", "8f", 0.0925, 0.4818, 0.215], ["B", "8f", 0.0944, 0.4503, 0.5271], ["O", "4e", 0, 0.358, 0.25], ["O", "8f", 0.0804, 0.164, 0.5371], ["O", "8f", 0.0876, 0.376, 0.1073], ["O", "8f", 0.0997, 0.2206, 0.7253], ["O", "8f", 0.1125, 0.444, 0.9383], ["O", "8f", 0.171, 0.3192, 0.2574], ["F", "8f", 0.23, 0.0217, 0.4244]], "relaxed_in": "r²SCAN", "starting_structure": "a calculated one from the Materials Project"}, "values": {"electronic_permittivity": 3.41, "refractive_index": 1.85, "principal_refractive_indices": [1.829, 1.841, 1.871], "birefringence": 0.042, "reflectance_below_the_gap": 0.089, "electronic_polarisability_Å3_per_formula_unit": 24.3, "electronic_permittivity_tensor": [[3.35, 0, -0.02], [0, 3.39, 0], [-0.02, 0, 3.5]], "born_charges_e": [{"site": "Nd1", "mean": 4.02, "tensor": [[3.79, 0.04, -0.04], [0.04, 3.96, 0], [-0.07, -0.04, 4.3]]}, {"site": "Nd2", "mean": 3.95, "tensor": [[4.33, -0.13, 0], [-0.19, 3.73, 0.03], [0, 0.03, 3.79]]}, {"site": "B1", "mean": 2.52, "tensor": [[2.45, -0.05, 0.03], [0.07, 2.81, -0.09], [0.05, 0.05, 2.29]]}, {"site": "B2", "mean": 2.28, "tensor": [[1.07, 0.26, -0.33], [0.2, 2.7, 0.11], [-0.34, 0.08, 3.07]]}, {"site": "O1", "mean": -2.1, "tensor": [[-2.65, 0, 0.24], [0, -1.86, 0], [0.29, 0, -1.8]]}, {"site": "O2", "mean": -2.04, "tensor": [[-1.63, -0.19, -0.05], [-0.21, -2.35, 0.14], [-0.11, 0.18, -2.14]]}, {"site": "O3", "mean": -1.99, "tensor": [[-1.44, 0.04, 0.07], [-0.02, -1.87, 0.42], [0.01, 0.38, -2.66]]}, {"site": "O4", "mean": -2.1, "tensor": [[-1.75, 0.09, 0.22], [0.08, -2.61, 0.2], [0.2, 0.22, -1.95]]}, {"site": "O5", "mean": -2.04, "tensor": [[-1.68, 0.04, 0.33], [0.03, -1.99, -0.39], [0.4, -0.43, -2.45]]}, {"site": "O6", "mean": -2.11, "tensor": [[-2.27, 0.17, -0.28], [0.17, -1.92, -0.19], [-0.26, -0.15, -2.15]]}, {"site": "F", "mean": -1.43, "tensor": [[-1.55, 0.01, -0.08], [0, -1.53, 0], [-0.03, 0.03, -1.2]]}]}, "ground_state": {"method": "r²SCAN", "program": "our DFT code", "energy_above_hull_meV_per_atom": 0, "magnetic_order_without_4f_moments": "none"}, "run_times": {"this_property": ["Our DFT code, HSE06 single point (42 atoms, 9 k-points): 2.2 min on 16 vCPUs (Intel Xeon).", "Our DFT code, HSE06 DFPT permittivity and Born charges with their ground state (42 atoms, 9 k-points): 9.6 min on 16 vCPUs (Intel Xeon).", "Together these used 3.2 vCPU-hours."]}}